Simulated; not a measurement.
{"formula": "InI2Br", "space_group": "P-1", "property": "refractive index and optical absorption", "method": {"name": "r²SCAN+rVV10 by independent particles, moved to HSE06's gap, without excitons, local fields, phonons or spin–orbit coupling", "program": "dft", "known_error": "In our tests on 54 crystals with direct gaps over 1.2 eV, it missed the refractive index measured below the gap by 3% on average, while Abbe numbers were about a quarter too high, and absorption near the edge was often only half the measured."}, "notes": ["Local fields would lower the index and the absorption most for light polarised perpendicular to its layers. In our tests on four layered semiconductors, that index less the one within the layers was 0.2 to 0.6 too high, so a large birefringence may be half the real one, and a small one many times too small or of the wrong sign. If p, d or f levels of I form a band edge, spin–orbit coupling mixes them, which can brighten a weak or forbidden transition, though not one that parity forbids, and can shrink the spread between polarisations.", "The onsets share the error of HSE06's gap. In our tests on 31 oxides and halides of Zn, Cd, Ga, In, Ge, Sn or Sb, HSE06's gap was nearly always narrower than the measured one, by 0.55 eV on average.", "Coordinates of k are in the reciprocal axes of the conventional cell.", "The remaining notes are on the crystal's structure and ground state.", "The gap of a halide in r²SCAN+rVV10 is typically 25 to 35% too narrow, by our tests.", "With spin–orbit coupling a gap in r²SCAN+rVV10 is usually too narrow, so it needn't be nearer the real one than the gap without."], "caution": "Some of these results are doubtful; see the notes after them.", "structure": {"cell": {"a": 7.014, "b": 7.071, "c": 7.737, "alpha": 64.21, "beta": 65.66, "gamma": 61.38}, "sites": [["In", "2i", 0.1635, 0.1649, -0.0002], ["I", "2i", 0.0863, 0.4161, 0.2523], ["I", "2i", 0.4227, 0.7601, 0.2562], ["Br", "2i", 0.2142, 0.9304, 0.7728]], "relaxed_in": "r²SCAN+rVV10", "starting_structure": "a guess, made by putting other elements into another crystal's structure, and relaxing or resizing it with learned potentials"}, "values": {"refractive_index_at_long_wavelengths": 2.21, "electronic_permittivity": 4.89, "refractive_index_at_589_nm": 2.35, "refractive_index_at_589_nm_by_polarisation": {"at 25° from a": 2.33, "at 21° from c": 2.34, "at 58° from b": 2.4}, "birefringence_at_long_wavelengths": 0.065, "birefringence_at_589_nm": 0.075, "abbe_number": null, "onset_of_direct_absorption_at_1_per_μm_eV": 2.99, "onset_above_band_gap_eV": 0.29, "onset_of_direct_absorption_at_10_per_μm_eV": 3.17, "direct_absorption_at_589_nm_per_μm": 0, "efficiency_of_an_ideal_solar_cell_0.5_μm_thick_by_direct_absorption_percent": 5.1}, "ground_state": {"method": "r²SCAN+rVV10", "program": "dft", "energy_above_hull_meV_per_atom": 3, "magnetic_order": "none"}, "notes_on_the_results": {"notes": ["Every transition is moved up by 0.57 eV, which makes the least direct gap 2.74 eV, as in HSE06. The band gap in HSE06 is 2.69 eV, and without phonons nothing is absorbed between the two.", "The transition across r²SCAN+rVV10's least direct gap, at a point near k = (0.41, 0.6, 0.36), is weak: its Kane energy 2|p|²/m is 0.02 eV, as a mean over polarisations. The first transition at that point whose mean Kane energy is 1 eV or more lies 1.94 eV higher.", "Some polarisation reaches 1 per μm at 2.88 eV, and at 3.05 eV all of them do, a spread of 0.16 eV. The first polarisation lies at 41° from a and the last at 31° from a, 61° apart.", "Up to 10 eV, the mean ε₂, smoothed by 0.1 eV, has peaks of 4.1 at 3.7 eV, 3.4 at 5.2 eV and 8.2 at 6.7 eV.", "The mean index rises by 0.1446 from 656 to 486 nm, for an Abbe number of 9.4, which doesn't count, since the crystal absorbs at or near those wavelengths.", "Sunlight (AM1.5G) offers 4.0 mA/cm² above the band gap of 2.69 eV, of which a film 500 nm thick on a mirror, with no reflection at its front, absorbs 2.3 by direct transitions. With only the radiative loss of a perfect absorber with that gap, a film's efficiency would be 5.1%.", "Spin–orbit coupling, which is left out, narrows the least direct gap by 0.14 eV, and may move the onsets by as much."]}, "run_times": {"this_property": ["HSE06 single point with band energies (8 atoms, 48 k-points, bands at 11 k-points): 30 s on 16 vCPUs (Intel Xeon).", "r²SCAN+rVV10 single point with independent-particle optics (8 atoms, 60 k-points, 104 bands, k·p interpolation between the k-points): 88 s on 4 vCPUs (Intel Xeon).", "r²SCAN+rVV10 single point with independent-particle optics (8 atoms, 60 k-points, 1 k-point for the optics, 18 empty bands): 41 s on 4 vCPUs (Intel Xeon).", "Together these used 17 vCPU-minutes."]}}